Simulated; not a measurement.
{"formula": "CsFeH3CP2O10", "space_group": "P2_1/c", "property": "magnetic ordering temperature, exchange couplings and magnons", "method": {"name": "r²SCAN+U+rVV10 (U = 2.5 eV on Fe) fit to collinear orders' energies, with a classical Monte Carlo", "program": "The DFT code and UppASD 6.0.2", "known_error": "On oxides and fluorides with a U it was mostly too low, and came within a quarter of the measured ordering temperature for 7 of 9 in our first test but only 1 of 11 in a second, where it gave 0.1 to 2 times the measured one, and it was far too high for a ferromagnetic iodide."}, "notes": ["The couplings are from the energies of collinear orders, with the relaxed crystal held. 14 runs were made, in cells of up to 144 atoms. The k-meshes have 8 to 12 points.", "The Curie–Weiss temperature is much rougher than an ordering temperature, and can have the wrong sign where couplings compete.", "A coupling's neighbours are the number of such pairs that an atom of its first site has, on average.", "With the same couplings, quantum spins S would have mean-field and Curie–Weiss temperatures (S + 1)/S times as large as these classical ones.", "With a U the couplings and magnons may still be too strong. Classical spins order too low, which can hide that in the temperature.", "The remaining notes are on the crystal's structure and ground state.", "In our tests on oxides, the gap in r²SCAN with a U missed measured ones by 0.5 eV on average, and was about as often too wide as too narrow.", "r²SCAN+U+rVV10 can choose the wrong magnetic order, or give one to a crystal that really has none."], "caution": "Some of these results are doubtful; see the notes after them.", "structure": {"cell": {"a": 7.948, "b": 10.256, "c": 12.721, "beta": 117.86}, "sites": [["Cs", "4e", 0.1216, 0.1831, 0.1606], ["Fe", "4e", 0.4503, 0.7355, 0.9972], ["H", "4e", 0.0794, 0.7128, 0.1381], ["H", "4e", 0.1509, -0.0053, 0.6077], ["H", "4e", 0.477, 0.022, 0.706], ["C", "4e", 0.3911, 0.0095, 0.9705], ["P", "4e", 0.2066, 0.0219, 0.4551], ["P", "4e", 0.3618, 0.695, 0.7187], ["O", "4e", 0.0043, 0.0704, 0.3761], ["O", "4e", 0.1399, 0.6986, 0.6469], ["O", "4e", 0.222, 0.6227, 0.9317], ["O", "4e", 0.252, 0.0386, 0.5908], ["O", "4e", 0.2927, 0.5914, 0.4549], ["O", "4e", 0.3305, 0.1235, 0.9431], ["O", "4e", 0.3526, 0.1034, 0.4398], ["O", "4e", 0.3978, 0.5435, 0.7264], ["O", "4e", 0.441, 0.7449, 0.341], ["O", "4e", 0.4557, 0.7388, 0.1533]], "relaxed_in": "r²SCAN+U+rVV10 (U = 2.5 eV on Fe)", "starting_structure": "a measured one from the Crystallography Open Database"}, "values": {"neel_temperature_K": 31, "mean_field_temperature_K": 81, "curie_weiss_temperature_K": -82, "model_keeps_the_order": true, "magnon_bandwidth_meV": 8.4, "fastest_magnon_speed_km_per_s": 5.4, "mean_spins_with_what_they_induce_μB": {"Fe": 5.0}, "chief_couplings": [{"pair": "Fe–Fe", "distance_Å": 4.89, "neighbours": 1, "spins": "opposed", "J_meV": -2.9}, {"pair": "Fe–Fe", "distance_Å": 5.48, "neighbours": 1, "spins": "opposed", "J_meV": -8.7}, {"pair": "Fe–Fe", "distance_Å": 6.37, "neighbours": 2, "spins": "opposed", "J_meV": -4.7}, {"pair": "Fe–Fe", "distance_Å": 7.97, "neighbours": 2, "spins": "parallel", "J_meV": -0.02}]}, "ground_state": {"method": "r²SCAN+U+rVV10", "program": "dft", "energy_above_hull_meV_per_atom": 13, "magnetic_order": "antiferromagnetic"}, "notes_on_the_results": {"notes": ["They are fitted to E = −Σ J e·e over pairs of unit vectors, so a positive J favours parallel spins. There are 7 couplings, out to 8.4 Å, which take in those of longer bonds. Of the couplings, 3 are too small to tell from none, and taken as none. The fit misses the energies by 0.02 meV per spin, where those energies span 21 meV per spin.", "All of one atom's couplings add up to: Fe +21.1 meV. In such a sum each counts as positive where it favours this order. In the model, parallel spins lie 21 meV per spin above this order, with the structure held.", "In the model this order is stable against every small turn, so no spiral, canting or other order lies lower.", "In one direction its order has next to no stiffness, since its layers or chains are hardly coupled or since couplings cancel, and a lone layer or chain of such spins never quite orders. So the Monte Carlo's figure is only an estimate: the temperature at which the order spreads across the finite sample that was simulated, or across one of its layers. Whether and where the real crystal orders would depend on its anisotropy and on quantum fluctuations, which are left out.", "The magnons are from linear spin-wave theory without anisotropy. The long waves' speed in the slowest direction couldn't be settled."]}, "run_times": {"this_property": ["r²SCAN+U+rVV10 single point, 14 runs (spin-polarised): from 19 s (72 atoms, 12 k-points) to 55 s (144 atoms, 8 k-points) on 16 vCPUs (AMD EPYC), summing to 9.0 min.", "UppASD, classical Heisenberg Monte Carlo temperature scan with the model's ground state and spin waves (4 spins and 12 couplings per cell, supercells of some thousands of spins): 51 s on 16 vCPUs (AMD EPYC).", "Together these used 2.6 vCPU-hours."]}}